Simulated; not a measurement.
{"formula": "Na2TlCeI6", "space_group": "R3", "property": "band gap", "method": {"name": "HSE06, without phonons or spin–orbit coupling", "program": "dft", "known_error": "We have no test on such magnets, and in our tests on 44 magnetic insulators of 3d metals HSE06 missed the measured gap by 0.7 eV on average."}, "notes": ["The least direct gap is taken within one spin.", "Spin–orbit coupling, which is left out, may narrow this gap.", "In our tests on 202 insulators with thallium, it took 0.15 eV off the gap in the median, and up to 1.0.", "Coordinates of k are in the reciprocal axes of the conventional cell.", "The remaining notes are on the crystal's structure and ground state.", "r²SCAN+U can choose the wrong magnetic order, or give one to a crystal that really has none."], "caution": "The crystal's structure or ground state is in some doubt; see the notes after the results.", "structure": {"cell": {"a": 8.155, "c": 22.458}, "sites": [["Na", "3a", 0, 0, 0], ["Na", "3a", 0, 0, 0.4889], ["Tl", "3a", 0, 0, 0.1889], ["Ce", "3a", 0, 0, 0.6768], ["I", "9b", -0.002, 0.3396, 0.4167], ["I", "9b", 0.0148, 0.6275, 0.2543]], "relaxed_in": "r²SCAN+U (U = 1 eV on Ce)", "starting_structure": "a calculated one from the Alexandria database"}, "values": {"band_gap_eV": 3.85, "gap_type": "between opposite spins", "valence_top_at": "zone-boundary point k = (0, 0, 1.5)", "conduction_bottom_at": "zone-boundary point k = (0.5, 0, 0.5)", "least_direct_gap_eV": 3.88, "least_direct_gap_at": "zone-boundary point k = (0, 0, 1.5)", "band_gap_with_spin_orbit_eV": null, "sizes_of_the_largest_moments_within_atomic_spheres_μB": {"Ce": 1.01}}, "ground_state": {"method": "r²SCAN+U", "program": "dft", "energy_above_hull_meV_per_atom": 25, "band_gap_eV": 2.1, "band_gap_with_spin_orbit_eV": 2.01, "magnetic_order": "ferromagnetic", "kind_of_order_is_decided_in_this_method": false}, "notes_on_the_results": {"notes": ["The valence top is in the minority spin, and the conduction bottom in the other.", "HSE06 with spin–orbit coupling isn't set up here for magnets. The change that the coupling makes in r²SCAN+U would leave a gap of 3.76 eV, but what it does to this partly filled shell there needn't hold in HSE06.", "The remaining notes are on the crystal's structure and ground state.", "The magnetic order is undecided, since the lowest states are too close to rank with confidence. The spins lie 8.2 Å or more apart and hardly couple, so they would be paramagnetic at all but the lowest temperatures."]}, "run_times": {"this_property": ["HSE06 single point with band energies (10 atoms, 16 k-points, bands at 2 k-points, spin-polarised): 13 min on 16 vCPUs (Intel Xeon)."]}}